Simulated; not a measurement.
{"formula": "BaAu2BiSb", "space_group": "P2_1/m", "property": "relaxed structure and formation energy", "method": {"name": "r²SCAN+rVV10", "program": "our DFT code", "known_error": "On compounds with a large volume per atom in our tests, it missed measured formation enthalpies by 0.06 eV per atom and volumes by 1.7% on average. Its competing phases and elements may have used any of our builds. Put on one zero, their energies agreed within 0.13 meV per atom in nine of ten, but about one magnetic run in fifty ended in another state."}, "notes": ["A learned potential took the relaxation's first steps, and DFT finished it. No distortion of lower symmetry was looked for, except any that an order of spins or orbitals brings, so the crystal may be unstable against one.", "The hull is built from a list of measured and predicted phases of these elements, in the same method. Most of those were relaxed by a learned potential and then loosely by DFT, which in a few left the potential's cell as it was.", "In our tests the cohesive energies of 22 transition metals missed by 0.4 eV per atom on average, and a compound carries its elements' errors in proportion.", "Without spin–orbit coupling, which lowers free atoms of Tl, Pb, Bi and Po, the cohesive energy is too high.", "The states at the Fermi level are averaged over about 0.1 eV.", "A label such as Au1 counts that element's sites, in the structure's order.", "The formation energy is relative to bcc Ba, fcc Au, rhombohedral Bi and rhombohedral Sb."], "values": {"formation_energy_eV_per_atom": -0.598, "energy_above_hull_meV_per_atom": 48, "cohesive_energy_eV_per_atom": 3.64, "band_gap_eV": 0.0, "states_at_fermi_level_per_eV_per_atom": 0.34, "unenhanced_sommerfeld_coefficient_mJ_per_K2_per_mol_of_atoms": 0.8, "density_g_per_cm3": 10.46, "volume_Å3_per_atom": 27.38, "magnetic_order": "none", "formation_energy_with_spin_orbit_eV_per_atom": -0.586, "band_gap_with_spin_orbit_eV": 0.0, "states_at_fermi_level_with_spin_orbit_per_eV_per_atom": 0.31, "dimensions_of_bonding": 3, "is_polar": false, "nearest_neighbours_Å": {"Au–Sb": 2.78, "Au–Bi": 2.84, "Ba–Au": 3.37}, "neighbours": {"Ba": "7 Au at 3.37 to 3.85 Å, 4 Sb (2 at 3.63, 1 at 3.74 and 1 at 3.76 Å) and 4 Bi (2 at 3.66 and 2 at 3.94 Å) [1 more Bi at 4.19 Å]", "Au1": "4 Sb (2 at 2.78, 1 at 2.83 and 1 at 2.86 Å), 1 Bi at 2.84 Å and 4 Ba (2 at 3.78 and 2 at 3.85 Å)", "Au2": "4 Bi (3 at 2.90 and 1 at 2.92 Å), 2 Au at 3.00 Å and 3 Ba (1 at 3.37 and 2 at 3.73 Å)", "Bi": "5 Au (1 at 2.84, 3 at 2.90 and 1 at 2.92 Å) and 4 Ba (2 at 3.66 and 2 at 3.94 Å) [1 more Ba at 4.19 Å]", "Sb": "4 Au (2 at 2.78, 1 at 2.83 and 1 at 2.86 Å), 4 Sb (2 at 3.52 and 2 at 3.55 Å) and 4 Ba (2 at 3.63, 1 at 3.74 and 1 at 3.76 Å)"}, "lowest_mixture_of_other_formulas": [{"formula": "BaAuSb", "space_group": "P6_3/mmc", "share_of_atoms": 0.6, "formation_energy_eV_per_atom": -1.061, "structure_is_from": "the Materials Project"}, {"formula": "AuBi", "space_group": "P6_3/mmc", "share_of_atoms": 0.4, "formation_energy_eV_per_atom": -0.004, "structure_is_from": "Alexandria"}], "energy_above_that_mixture_meV_per_atom": 40}, "structure": {"cell": {"a": 5.1, "b": 4.891, "c": 10.978, "beta": 91.66}, "sites": [["Ba", "2e", 0.2295, 0.25, 0.2524], ["Au", "2e", 0.2515, 0.25, 0.6172], ["Au", "2e", 0.83, 0.25, 0.0029], ["Bi", "2e", 0.3197, 0.25, 0.8746], ["Sb", "2e", 0.7476, 0.25, 0.5031]], "relaxed_in": "r²SCAN+rVV10", "before_relaxation": {"source": "a calculated one, made by putting other elements into a structure from the Materials Project or the Crystallography Open Database and relaxing it with the learned potential PET-OMat", "space_group": "P2_1/m", "cell": {"a": 5.163, "b": 4.902, "c": 11.337, "beta": 92.2}, "sites": [["Ba", "2e", 0.2237, 0.25, 0.2523], ["Au", "2e", 0.253, 0.25, 0.6234], ["Au", "2e", 0.8317, 0.25, 0.0021], ["Bi", "2e", 0.3236, 0.25, 0.8754], ["Sb", "2e", 0.7469, 0.25, 0.5037]]}}, "notes_on_the_results": {"notes": ["The values with spin–orbit coupling rest on a further run, with no atom moved. All the others leave it out. In our tests on six compounds, our DFT code and VASP differed by 0.01 eV per atom on average in the coupling's effect on the formation energy. The coupling's change in the states at the Fermi level is only rough, above all near a band's edge, since its tetrahedra aren't corrected for the bands' curvature.", "The crystal lies 48 meV per atom above another structure of this formula, one from OQMD in space group P2_1/m too but with its atoms arranged differently. That structure has a formation energy of −0.646 eV per atom and 27.2 Å³ per atom, and is listed with 10 atoms in its primitive cell. On its own mesh of k-points, that structure's gap is zero in r²SCAN+rVV10.", "No lower state came from starting with parallel or opposed spins."]}, "run_times": {"relaxation_and_ground_state": ["The learned potential PET-MAD, first guess at the structure, which DFT may not use (10 atoms): 13 s on 4 vCPUs (Intel Xeon).", "Our DFT code, r²SCAN+rVV10 single point, 13 runs: from 10 s (10 atoms, 128 k-points, light settings) to 2.6 min (20 atoms, 64 k-points, spin-polarised, light settings) on 4 vCPUs, summing to 10 min.", "Our DFT code, r²SCAN+rVV10 relaxation (10 atoms, 144 k-points, 7 steps): 38 s on 4 vCPUs (Intel Xeon 6975P-C).", "Our DFT code, r²SCAN+rVV10 single point with band energies (10 atoms, 168 k-points, bands at 252 k-points): 3.0 min on 4 vCPUs (AMD EPYC 7R43).", "Our DFT code, r²SCAN+rVV10 single point with density of states (10 atoms, 64 k-points, 512-point k-mesh for the density of states): 18 s on 16 vCPUs (AMD EPYC).", "Our DFT code, r²SCAN+rVV10+SOC single point with density of states (10 atoms, 64 k-points, 512-point k-mesh for the density of states): 39 s on 16 vCPUs (AMD EPYC).", "Together these used 72 vCPU-minutes."]}}